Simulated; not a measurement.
{"formula": "CsRb3Tl2Br6", "space_group": "C2/m", "property": "band gap", "method": {"name": "HSE06, without phonons or spin–orbit coupling, but for the values that name the coupling", "program": "dft", "known_error": "In our tests on ten halides of Tl or Pb, HSE06 without spin–orbit coupling missed the measured gap by 0.3 eV on average, either way."}, "notes": ["The change that spin–orbit coupling makes to the gap is from HSE06 made self-consistent with it.", "In our tests on five halides of Tl or Pb, HSE06's gap with the coupling was 0.4 to 1.0 eV narrower than the measured one.", "Coordinates of k are in the reciprocal axes of the conventional cell."], "structure": {"cell": {"a": 21.064, "b": 4.822, "c": 9.684, "beta": 103.62}, "sites": [["Cs", "2a", 0, 0, 0], ["Rb", "2c", 0, 0, 0.5], ["Rb", "4i", 0.3348, 0, 0.1701], ["Tl", "4i", 0.331, 0, 0.664], ["Br", "4i", 0.1687, 0, 0.5777], ["Br", "4i", 0.1716, 0, 0.0906], ["Br", "4i", 0.4968, 0, 0.7359]], "relaxed_in": "r²SCAN+rVV10", "starting_structure": "a calculated one from the Alexandria database"}, "values": {"band_gap_eV": 4.55, "gap_type": "direct", "valence_top_at": "zone-boundary point k = (1, 0, −0.5)", "conduction_bottom_at": "zone-boundary point k = (1, 0, −0.5)", "least_direct_gap_eV": 4.55, "band_gap_with_spin_orbit_eV": 4.29, "least_direct_gap_with_spin_orbit_eV": 4.29}, "ground_state": {"method": "r²SCAN+rVV10", "program": "dft", "energy_above_hull_meV_per_atom": 29, "band_gap_eV": 4.01, "band_gap_with_spin_orbit_eV": 3.74, "magnetic_order": "none"}, "run_times": {"this_property": ["HSE06 single point with band energies, 2 runs (12 atoms): 14 s (15 k-points, bands at 7 k-points) and 21 s (10 k-points, bands at 1 k-point) on 16 vCPUs.", "HSE06+SOC single point with band energies (12 atoms, 10 k-points, bands at 1 k-point): 90 s on 16 vCPUs (Intel Xeon).", "Together these used 33 vCPU-minutes."]}}